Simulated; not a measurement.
{"formula": "C14H14Cl2N4Pb", "space_group": "P2/c", "property": "electric field gradients and quadrupole couplings", "method": {"name": "r²SCAN+rVV10", "program": "dft", "known_error": "In our tests on 74 crystals, 83 quadrupole couplings of various elements lay typically 10% from the measured ones, and within 25% four times in five, though small ones can be far off."}, "notes": ["The gradients are for atoms at rest. Vzz is the tensor's principal value of largest size. A coupling is the size of eQVzz/h, for the isotope's tabulated quadrupole moment Q (Stone, IAEA, INDC(NDS)-0833, 2021). A site's number counts its element's sites in the structure's order.", "Spin–orbit coupling is left out, which can move the gradients at and beside Pb. In our tests it moved some heavy elements' by next to nothing, and Bi's in Bi₂Se₃ by over half.", "We haven't compared a gradient at Pb with measurement, so the known error doesn't cover it.", "Our tests had no ²H, and no ¹⁴N in a molecule. Where water or a CH₃, NH₃ or NH₄ group turns, a measured coupling is an average, and can be far smaller.", "The remaining notes are on the crystal's structure and ground state.", "Without spin–orbit coupling, the gap in r²SCAN+rVV10 of a halide of Tl or Pb is typically about 10% too narrow."], "caution": "Some of these results are doubtful; see the notes after them.", "values": {"sites": {"Pb": {"Vzz_1e21_V_per_m2": -1.56, "asymmetry": 0.97}, "C1": {"Vzz_1e21_V_per_m2": 3.15, "asymmetry": 0.7}, "C2": {"Vzz_1e21_V_per_m2": 3.37, "asymmetry": 0.14}, "C3": {"Vzz_1e21_V_per_m2": 2.89, "asymmetry": 0.75}, "C4": {"Vzz_1e21_V_per_m2": 3.36, "asymmetry": 0.32}, "C5": {"Vzz_1e21_V_per_m2": 3.03, "asymmetry": 0.09}, "C6": {"Vzz_1e21_V_per_m2": 0.96, "asymmetry": 0.88}, "C7": {"Vzz_1e21_V_per_m2": 3.56, "asymmetry": 0.08}, "N1": {"Vzz_1e21_V_per_m2": -8.04, "asymmetry": 0.27, "isotope": "14N", "quadrupole_coupling_size_MHz": 3.98, "highest_NQR_line_MHz": 3.25}, "N2": {"Vzz_1e21_V_per_m2": -10.3, "asymmetry": 0.11, "isotope": "14N", "quadrupole_coupling_size_MHz": 5.07, "highest_NQR_line_MHz": 3.94}, "H1": {"Vzz_1e21_V_per_m2": 2.73, "asymmetry": 0.08, "isotope": "2H", "quadrupole_coupling_size_MHz": 0.189, "highest_NQR_line_MHz": 0.145}, "H2": {"Vzz_1e21_V_per_m2": 2.81, "asymmetry": 0.07, "isotope": "2H", "quadrupole_coupling_size_MHz": 0.194, "highest_NQR_line_MHz": 0.149}, "H3": {"Vzz_1e21_V_per_m2": 2.8, "asymmetry": 0.08, "isotope": "2H", "quadrupole_coupling_size_MHz": 0.193, "highest_NQR_line_MHz": 0.149}, "H4": {"Vzz_1e21_V_per_m2": 2.67, "asymmetry": 0.02, "isotope": "2H", "quadrupole_coupling_size_MHz": 0.184, "highest_NQR_line_MHz": 0.139}, "H5": {"Vzz_1e21_V_per_m2": 2.82, "asymmetry": 0.04, "isotope": "2H", "quadrupole_coupling_size_MHz": 0.195, "highest_NQR_line_MHz": 0.148}, "H6": {"Vzz_1e21_V_per_m2": 2.91, "asymmetry": 0.04, "isotope": "2H", "quadrupole_coupling_size_MHz": 0.201, "highest_NQR_line_MHz": 0.153}, "H7": {"Vzz_1e21_V_per_m2": 2.85, "asymmetry": 0.01, "isotope": "2H", "quadrupole_coupling_size_MHz": 0.197, "highest_NQR_line_MHz": 0.148}, "Cl": {"Vzz_1e21_V_per_m2": -4.08, "asymmetry": 0.39, "Vzz_axis": "at 86° to the line to its nearest atom, an H", "isotope": "35Cl", "quadrupole_coupling_size_MHz": 8.07, "highest_NQR_line_MHz": 4.14}}}, "structure": {"cell": {"a": 12.891, "b": 4.008, "c": 15.9, "beta": 97.18}, "sites": [["Pb", "2e", 0, 0.0159, 0.25], ["C", "4g", 0.1484, 0.0441, 0.0837], ["C", "4g", 0.22, 0.0201, 0.5276], ["C", "4g", 0.2522, 0.2118, 0.6928], ["C", "4g", 0.312, 0.191, 0.5559], ["C", "4g", 0.3281, 0.2849, 0.6415], ["C", "4g", 0.3666, 0.1568, 0.4072], ["C", "4g", 0.3875, 0.276, 0.4968], ["N", "4g", 0.1634, 0.0511, 0.6648], ["N", "4g", 0.4658, 0.4592, 0.5281], ["H", "4g", 0.0762, 0.1764, 0.0628], ["H", "4g", 0.2017, 0.0612, 0.9627], ["H", "4g", 0.2607, 0.2877, 0.7589], ["H", "4g", 0.293, 0.2636, 0.3771], ["H", "4g", 0.3566, 0.1138, 0.9058], ["H", "4g", 0.3982, 0.4185, 0.6662], ["H", "4g", 0.4304, 0.2248, 0.372], ["Cl", "4g", 0.0955, 0.4734, 0.8635]], "relaxed_in": "r²SCAN+rVV10", "starting_structure": "a measured one from the Crystallography Open Database"}, "ground_state": {"method": "r²SCAN+rVV10", "program": "dft", "energy_above_hull_meV_per_atom": 223, "magnetic_order": "none"}, "notes_on_the_results": {"notes": ["By Löwdin's projections, Cl's p orbital along the axis of Vzz holds 1.93 electrons, and the two across it 1.81 each on average. These counts move charge from anions to cations, so they compare only between sites with like neighbours, and to about 0.03 electron. In our tests an imbalance of under 0.2 electron followed the gradient poorly.", "Where the asymmetry is near 1, Vzz's sign and axis say little."]}, "run_times": {"this_property": ["r²SCAN+rVV10 single point with electric field gradients (70 atoms, 60 k-points): 34 s on 16 vCPUs (AMD EPYC).", "r²SCAN+rVV10 single point (70 atoms, 60 k-points): 46 s on 16 vCPUs (AMD EPYC).", "Together these used 21 vCPU-minutes."]}}